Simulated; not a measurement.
{"formula": "Li4WO5", "space_group": "P-1", "property": "point defect", "of": {"defect": "Cl on O's site", "site": ["O", "2i", 0.2779, 0.0107, 0.249]}, "method": {"name": "r²SCAN supercell at one k-point, searched from several starting structures in PBEsol, relaxed in VASP, given its energies by single points in our DFT code, corrected for its size, and set against HSE06's band edges", "program": "VASP 6.6.1 for the supercells' structures, with our DFT code for their energies, our DFT code for the band edges and the permittivity, and pydefect 0.10.1 for the correction", "known_error": "Twenty donors' levels were 0.15 eV from measured ones on average, but the seven deeper than 0.1 eV were 0.4 off and the worst 1.4; formation energies were 0.5 eV off for Schottky and Frenkel pairs, nearly all in halides, and a like calculation of neutral oxygen vacancies was 0.8 eV off. All those tests but the oxygen vacancies' had VASP's energies for the supercells, and not our DFT code's. The cells weren't relaxed again in our DFT code, which would usually change the energies only slightly. A capture's relaxation and emission peak are more sensitive to that."}, "notes": ["Only the nearest neighbours are listed, so longer bonds may be left out. In such a compound of W, HSE06's gap may be too wide as well as too narrow, and the levels' depths err with it. The edges' error also passes into the formation energies of charged states, and of those with a shallow or localised carrier.", "The remaining notes are on the crystal's structure and ground state.", "In a wide-gap oxide of Ti, V, Nb, Ta, Mo or W, the gap in r²SCAN is typically 0 to 15% below the measured edge of absorption, by our tests."], "caution": "Some of these results are doubtful; see the notes after them.", "values": {"host_band_gap_eV": 5.06, "stable_charges": [1, 0, -1], "further_charges_may_be_stable": true, "transition_levels": [{"charges": "+1/0", "above_valence_band_eV": 3.94, "below_conduction_band_eV": 1.12, "kind": "electron localised at the defect"}, {"charges": "0/-1", "above_valence_band_eV": null, "below_conduction_band_eV": null}], "formation_energy_with_fermi_level_at_valence_band_top_eV": {"+1": -1.84, "0": 2.09, "-1": 6.91}, "formation_energy_with_fermi_level_in_mid_gap_eV": 0.69, "growth_for_these_energies": {"favours_the_defect": "most", "chemical_potentials_from_elements_at_0_K_eV": {"Cl": -2.31, "O": -3.32}, "in_equilibrium_with": ["elemental W", "solid Li₂WO₄ from the Materials Project", "solid LiCl from the Materials Project"]}, "unpaired_electrons": {"+1": 0, "0": 1, "-1": 0}, "capture_of_a_carrier": {"charge_before": 0, "captures": "hole", "zero_phonon_line_eV": 3.94, "relaxation_energy_eV": 1.23, "mean_phonon_energy_meV": 70, "huang_rhys_factor": 17.5, "classical_barrier_to_nonradiative_capture_eV": 1.49, "emission_peak_if_radiative_eV": 2.71, "emission_width_at_300_K_eV": 0.74}}, "structure": {"cell": {"a": 5.059, "b": 5.094, "c": 7.703, "alpha": 108.5, "beta": 101.8, "gamma": 101.29}, "sites": [["Li", "1a", 0, 0, 0], ["Li", "1f", 0.5, 0, 0.5], ["Li", "2i", 0.0703, 0.1929, 0.6977], ["Li", "2i", 0.1945, 0.3846, 0.3893], ["Li", "2i", 0.2788, 0.5965, 0.0982], ["W", "2i", 0.3917, 0.7795, 0.7821], ["O", "2i", 0.0737, 0.6094, 0.8451], ["O", "2i", 0.1663, 0.8118, 0.5722], ["O", "2i", 0.2779, 0.0107, 0.249], ["O", "2i", 0.3684, 0.1752, 0.9583], ["O", "2i", 0.4494, 0.4313, 0.664]], "relaxed_in": "r²SCAN", "starting_structure": "a calculated one from the Open Quantum Materials Database"}, "ground_state": {"method": "r²SCAN", "program": "our DFT code", "energy_above_hull_meV_per_atom": 0, "magnetic_order": "none"}, "notes_on_the_results": {"notes": ["Charges from +1 to −3 were calculated, in a supercell of 100 atoms whose images lie 10.1 Å apart. There, at one mean-value k-point, away from Γ, VASP relaxed 20 defect structures with PBEsol, and then, with r²SCAN, the best at each charge that the defect held. A relaxation stops, often at its first step in the second functional, once it is predicted to gain under 4 meV more in the first or 8 meV in the second, and that gain is counted. One that runs out of steps may have up to 50 meV left. The size correction (after Kumagai and Oba) uses a static permittivity of 15 to 23 by axis. Of three sites it is on the one that is lowest at a charge of +1, by 0.26 and 0.45 eV in PBEsol. Its other charges were started only there, and on another site its levels may differ. Of the five sites that O has, only three were calculated.", "Aligned by the mean electrostatic potential, HSE06's valence-band top lies 0.77 eV below r²SCAN's, and its conduction-band bottom 0.41 eV above r²SCAN's, whose gap is 3.87 eV with the supercell's settings. These values leave out spin–orbit coupling, which narrows the ground state's gap by 0.07 eV. Unless it is said below, a deep level stays put while those edges move, so its depth changes by that edge's shift.", "The formation energies and levels are from single points in our DFT code with r²SCAN, at the same k-point, on the structures that VASP relaxed: the perfect cell's and the defect's at charges of +1, 0, −1, −2 and −3, and also as the trapped electron distorts it. The elements' energies are our DFT code's too, as the chemical potentials are. The structures, the spins, the orbitals that decide which states count and the relaxation that follows a capture are VASP's. So are r²SCAN's own gap and band edges above, and the energy by which the perfect crystal traps a carrier, which therefore compares only roughly with the energies here.", "At the level (+1/0) the electron is localised on a single W (one with 1 Cl and 5 O neighbours). Its energy is taken from the orbital that it fills, in the distorted cell with that orbital empty, since r²SCAN would spread it out, and moves with the conduction-band bottom from r²SCAN to HSE06. The level (0/−1) isn't settled, since if the localised electron comes out too deep, it comes out too near the conduction band. The crossing (+1/−1) doesn't depend on that, and lies 4.38 eV above the valence-band top.", "At a charge of +1, it has 5 Li at 2.18 to 2.32 Å and 1 W at 2.47 Å, where O had 1 W at 1.90 Å and 5 Li at 2.04 to 2.11 Å, and lies 0.3 Å off the site. At a charge of −1, it has 5 Li at 2.18 to 2.32 Å and 1 W at 2.49 Å, where O had 1 W at 1.90 Å and 5 Li at 2.04 to 2.11 Å, and lies 0.3 Å off the site. At a charge of −2, with one unpaired electron and 51% of the atoms' spin on one W, it has 5 Li at 2.17 to 2.33 Å and 1 W at 2.45 Å, where O had 1 W at 1.90 Å and 5 Li at 2.04 to 2.11 Å, and lies 0.3 Å off the site. At a charge of 0 the defect has the localised electron. 54% of its orbital is on one W, with 13% on another W and 14% in all on two O nearby. The first W's 5 bonds to O, of 1.80 to 2.03 Å, change by between −0.01 and +0.07 Å, and its bond to Cl, of 2.47 Å, lengthens by 0.02 Å.", "At a charge of 0 the defect can capture a hole from the valence-band top, which frees 3.94 eV. The atoms then move, by 2.3 amu^½ Å in mass-weighted distance, and give 1.23 eV to phonons, so the emission peaks at 2.71 eV. Of that relaxation, 0.42 eV is the correction for the cell's size, mostly for the ions' polarisation beyond it. The motion and its forces are only those within the cell. By the forces that set off that motion, the phonons' mean energy is 70 meV, and so the Huang–Rhys factor is 18. That makes the band 0.69 eV wide at half its height in the cold, and 0.74 eV at 300 K. The two states' parabolas cross 1.5 eV up, which is the classical barrier to capture without light. Any error in HSE06's gap passes into these energies. Stiff modes rule the phonons' mean energy, so the Huang–Rhys factor is a lower bound. The hole is taken from its band's edge, though by this method it first traps itself in this crystal, by 0.96 eV, which would lower the zero-phonon line by as much. In our tests in GaN, this method's emission peaks were 0.15 to 0.9 eV too low.", "A charge more negative than −1 would be unusual for this defect, and isn't counted. Its last electrons may be trapped on the host's atoms beside it. By this method an electron also traps itself in the perfect crystal, by 0.86 eV, so no more than the rest of its depth binds it to the defect. Whether a charge more negative than −1 is stable isn't known, since that turns on an energy that this method can't give.", "These numbers aren't settled, and are only for information. With the Fermi level at the valence-band top, the formation energy came out at 11.76 eV at a charge of −2. Counted from the valence-band top, the runs put the level (0/−1) at 4.82 eV and the level (−1/−2) at 4.85 eV.", "Cl₂ and O₂ are taken as no richer than at 1000 K and 1 bar, and all else is at 0 K. With the Fermi level less than 1.84 eV above the valence-band top its energy is below zero, so it would form until it had pushed the Fermi level back. The supercell's shape and volume were held, and the strain around this Cl reaches its images, so the formation energies may be too high or too low.", "The remaining notes are on the crystal's structure and ground state.", "Learned potentials relaxed some other structures of this formula and put them higher, and DFT didn't calculate them, so one may still be lower."]}, "run_times": {"this_property": ["Our DFT code, r²SCAN single point (20 atoms, 72 k-points): 14 s on 4 vCPUs (AMD EPYC).", "Our DFT code, HSE06 single point with band energies (20 atoms, 40 k-points, bands at 7 k-points): 95 s on 16 vCPUs (AMD EPYC).", "Our DFT code, r²SCAN single point with band energies (20 atoms, 120 k-points, bands at 4 k-points): 5 s on 16 vCPUs (AMD EPYC).", "Our DFT code, r²SCAN DFPT Γ-point phonons, permittivity and Born charges with their ground state (20 atoms, 72 k-points, further k-points of its own for the field's response): 46 s on 16 vCPUs (AMD EPYC).", "pydefect, finite-size charge corrections, 25 runs: 2 to 4 s each on 4 vCPUs (AMD EPYC), summing to 55 s.", "Our DFT code, r²SCAN single point, 7 runs (100 atoms, 1 k-point): from 16 s to 68 s (spin-polarised) on 4 vCPUs (Intel Xeon), summing to 4.8 min.", "Our DFT code, r²SCAN single point with band energies (20 atoms, 120 k-points, bands at 15 k-points): 43 s on 4 vCPUs (Intel Xeon).", "Its runs, timed or not, include those on the perfect crystal, and any on an element, but not those behind its hull of competing phases."]}}